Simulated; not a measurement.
{"formula": "Y3Co6Sn5", "space_group": "Immm", "property": "magnetic ground state among collinear orders", "method": {"name": "r²SCAN", "program": "dft", "known_error": "On metals of V to Ni other than oxides and halides in our tests, it told rightly whether a magnet has a net moment or is an antiferromagnet in 82 of 96, made strong magnets' net moments 14% too large on average, and gave moments to 13 of 22 that have no magnetic order. Its competing phases and elements may have used any of our builds. Put on one zero, their energies agreed within 0.13 meV per atom in nine of ten, but about one magnetic run in fifty ended in another state."}, "notes": ["The moments are spins alone, and a site's is that within a sphere whose radius is about 0.4 of its atom's shortest bond.", "A label such as Y1 counts that element's sites, in the structure's order.", "The values with spin–orbit coupling rest on a further run, with no atom moved and the spins started along c. All the others leave it out.", "r²SCAN puts the magnetic metals Cr, Fe and Co too low in energy beside many of their compounds, so one that has been made can seem unstable, most of all where that element is among its competing phases.", "Plain r²SCAN's moments in the antiferromagnetic metals that we tested were about right where the measured ones are large, but 1 to 2 μB too high where those are about 2 μB or less. Plain r²SCAN also gives moments, small or large, to many metals that have no magnetic order."], "caution": "Some of these results are doubtful; see the notes after them.", "values": {"magnetic_order": "antiferromagnetic", "kind_of_order_is_decided_in_this_method": true, "net_moment_μB_per_formula_unit": 0.0, "site_moments_μB": {"Y1": [0.09, -0.09], "Y2": [0.04, -0.04], "Co1": [1.9, -1.9], "Co2": [1.47, -1.47]}, "with_spin_orbit": {"sizes_of_spin_moments_μB": {"Co": {"from": 1.48, "to": 1.9}}}, "without_it_on_the_same_k_points": {"sizes_of_spin_moments_μB": {"Co": {"from": 1.48, "to": 1.9}}}, "list_of_orders": [{"order": "the ground state's order (spins opposed in none of the Co1–Co2 pairs at 2.50 Å, none of the Co1–Co1 pairs at 4.18 Å and half of the Co2–Co2 pairs at 4.23 Å)", "energy_meV_per_magnetic_atom": -34}, {"order": "spins opposed in none of the Co1–Co2 pairs at 2.50 Å, all of the Co1–Co1 pairs at 4.18 Å and half of the Co2–Co2 pairs at 4.23 Å", "energy_meV_per_magnetic_atom": -17.4}, {"order": "parallel spins", "energy_meV_per_magnetic_atom": 0}]}, "structure": {"cell": {"a": 4.243, "b": 9.806, "c": 12.527}, "sites": [["Y", "2a", 0, 0, 0], ["Y", "4i", 0, 0, 0.3174], ["Co", "4h", 0, 0.2063, 0.5], ["Co", "8l", 0, 0.2745, 0.1075], ["Sn", "2d", 0.5, 0, 0.5], ["Sn", "8l", 0, 0.3443, 0.3222]], "relaxed_in": "r²SCAN", "starting_structure": "a calculated one from the Materials Project"}, "ground_state": {"method": "r²SCAN", "program": "dft", "energy_above_hull_meV_per_atom": 62}, "notes_on_the_results": {"notes": ["By their coarse meshes of k-points, the list's energies can be several meV off.", "Spins are parallel out to 4.05 Å, and opposed in all of the Co2–Co2 pairs at 4.18 Å and in none of the Co1–Co1 pairs at 4.24 Å. The spins form (001) layers 1.4 to 3.6 Å apart, three up and three down.", "This is the lowest state found from 27 collinear starts. The list's distances and energies, per Co, are from rougher runs with fewer k-points, on the structure relaxed from parallel spins. With the two compared states relaxed and with the full k-points, this state lies 37 meV per Co below parallel spins. The list leaves out further states, from +2.2 up."]}}